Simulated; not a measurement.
{"formula": "SiS2", "space_group": "P2_1/c", "property": "point defect", "of": {"defect": "P on Si's site", "site": ["Si", "4e", 0.1966, 0.1294, 0.6645]}, "method": {"name": "r²SCAN supercell at one k-point, searched from several starting structures in PBEsol, corrected for its size, and set against HSE06's band edges", "program": "VASP 6.6.1, with our DFT code for the band edges and the permittivity, and pydefect 0.10.1 for the correction"}, "notes": ["The remaining notes are on the crystal's structure and ground state.", "The gap in r²SCAN is typically 20 to 30% too narrow, by our tests."], "caution": "Some of these results are doubtful; see the notes after them.", "values": {"host_band_gap_eV": 3.86, "stable_charges": [1, 0, -1], "transition_levels": [{"charges": "+1/0", "above_valence_band_eV": 2.44, "below_conduction_band_eV": 1.42}, {"charges": "0/-1", "above_valence_band_eV": 2.6, "below_conduction_band_eV": 1.26}], "formation_energy_with_fermi_level_at_valence_band_top_eV": {"+1": -1.27, "0": 1.17, "-1": 3.77}, "formation_energy_with_fermi_level_in_mid_gap_eV": 0.66, "growth_for_these_energies": {"favours_the_defect": "most", "chemical_potentials_from_elements_at_0_K_eV": {"P": -0.28, "Si": -1.83}, "in_equilibrium_with": ["solid P₄S₇ from the Materials Project", "solid P₄S₉ from the Materials Project"]}, "unpaired_electrons": {"+1": 0, "0": 1, "-1": 0}, "capture_of_a_carrier": {"charge_before": 0, "captures": "hole", "zero_phonon_line_eV": 2.44, "relaxation_energy_eV": 1.04, "mean_phonon_energy_meV": 35, "huang_rhys_factor": 29.8, "classical_barrier_to_nonradiative_capture_eV": 0.47, "emission_peak_if_radiative_eV": 1.4, "emission_width_at_300_K_eV": 0.59}}, "structure": {"cell": {"a": 7.39, "b": 7.52, "c": 15.081, "beta": 101.89}, "sites": [["Si", "4e", 0.0591, 0.1406, 0.3365], ["Si", "4e", 0.1966, 0.1294, 0.6645], ["Si", "4e", 0.3653, 0.1295, 0.0009], ["S", "4e", 0.0863, 0.611, 0.9036], ["S", "4e", 0.0894, 0.1276, 0.921], ["S", "4e", 0.2242, 0.6228, 0.2308], ["S", "4e", 0.2554, 0.1409, 0.2495], ["S", "4e", 0.4054, 0.1372, 0.5843], ["S", "4e", 0.4143, 0.6184, 0.5713]], "relaxed_in": "r²SCAN", "starting_structure": "a calculated one from the Materials Project"}, "ground_state": {"method": "r²SCAN", "program": "our DFT code", "energy_above_hull_meV_per_atom": 18, "magnetic_order": "none"}, "notes_on_the_results": {"notes": ["Charges from +1 to −1 were calculated, in a supercell of 72 atoms whose images lie 10.5 Å apart. There, at one mean-value k-point, away from Γ, VASP relaxed 13 defect structures with PBEsol, and then, with r²SCAN, the best at each charge that the defect held. A relaxation stops, often at its first step in the second functional, once it is predicted to gain under 4 meV more in the first or 8 meV in the second, and that gain is counted. One that runs out of steps may have up to 50 meV left. The size correction (after Kumagai and Oba) uses a static permittivity of 5.5 to 6.4 by axis. Of three sites it is on the one that is lowest at a charge of +1, by 0.01 and 0.06 eV in PBEsol. Its other charges were started only there, and on another site its levels may differ.", "Aligned by the mean electrostatic potential, HSE06's valence-band top lies 0.46 eV below r²SCAN's, and its conduction-band bottom 0.20 eV above r²SCAN's, whose gap is 3.20 eV with the supercell's settings. Unless it is said below, a deep level stays put while those edges move, so its depth changes by that edge's shift.", "At a charge of +1, it has 4 S at 2.07 Å, where Si had 4 S at 2.14 Å. At a charge of 0, with one unpaired electron and 92% of the atoms' spin on three S and one P, it has 4 S at 2.10 to 2.30 Å, where Si had 4 S at 2.14 Å, and lies 0.3 Å off the site. At a charge of −1, it has 3 S at 2.13 to 2.28 Å, where Si had 4 S at 2.14 Å (of which 1 S is now 2.74 Å away), and lies 0.5 Å off the site, and one S atom has moved 0.8 Å away from the defect's site.", "At a charge of 0 the defect can capture a hole from the valence-band top, which frees 2.44 eV. The atoms then move, by 3.9 amu^½ Å in mass-weighted distance, and give 1.04 eV to phonons, so the emission peaks at 1.40 eV. Of that relaxation, 0.08 eV is the correction for the cell's size, mostly for the ions' polarisation beyond it. The motion and its forces are only those within the cell. By the forces that set off that motion, the phonons' mean energy is 35 meV, and so the Huang–Rhys factor is 30. That makes the band 0.45 eV wide at half its height in the cold, and 0.59 eV at 300 K. The two states' parabolas cross 0.47 eV up, which is the classical barrier to capture without light. Any error in HSE06's gap passes into these energies. Stiff modes rule the phonons' mean energy, so the Huang–Rhys factor is a lower bound. The hole is taken from its band's edge, though by this method it first traps itself in this crystal, by 0.19 eV, which would lower the zero-phonon line by as much. In our tests in GaN, this method's emission peaks were 0.15 to 0.9 eV too low.", "With the Fermi level less than 1.27 eV above the valence-band top, or less than 0.09 eV below the conduction-band bottom, its energy is below zero, so it would form until it had pushed the Fermi level back.", "The charge 0 is stable by only 0.08 eV, which is within this method's error, so it may not be stable at all. Only the nearest neighbours are listed, so longer bonds may be left out. HSE06 often makes so wide a gap too narrow, by a few tenths of an eV or, in the widest, by over 2 eV, so levels may lie further from one edge or both than is given, and one just inside the true gap may be missed. The edges' error also passes into the formation energies of charged states, and of those with a shallow or localised carrier.", "The remaining notes are on the crystal's structure and ground state.", "The crystal lies 18 meV per atom above another structure of this formula, one built by analogy with a form of GeS₂, in space group P2_1/c too, whose strongest bonds, judged by their lengths, form layers.", "Another structure of this formula, a measured one (COD 1010272) in space group Ibam, whose strongest bonds, judged by their lengths, form chains, lies 16 meV per atom below the crystal."], "on_the_method": {"known_error": "Twenty donors' levels were 0.15 eV from measured ones on average, but the seven deeper than 0.1 eV were 0.4 off and the worst 1.4; formation energies were 0.5 eV off for Schottky and Frenkel pairs, nearly all in halides, and a like calculation of neutral oxygen vacancies was 0.8 eV off."}}, "run_times": {"this_property": ["Our DFT code, r²SCAN single point (36 atoms, 12 k-points): 10 s on 4 vCPUs (AMD EPYC).", "Our DFT code, HSE06 single point with band energies (36 atoms, 9 k-points, bands at 1 k-point): 1.7 min on 32 vCPUs (AMD EPYC).", "Our DFT code, r²SCAN single point with band energies (36 atoms, 24 k-points, bands at 4 k-points): 14 s on 16 vCPUs (AMD EPYC).", "Our DFT code, r²SCAN DFPT Γ-point phonons, permittivity and Born charges with their ground state (36 atoms, 12 k-points, further k-points of its own for the field's response): 2.0 min on 16 vCPUs (AMD EPYC).", "pydefect, finite-size charge corrections, 14 runs: 2 to 3 s each on 4 vCPUs (AMD EPYC), summing to 35 s.", "Its runs, timed or not, include those on the perfect crystal, and any on an element, but not those behind its hull of competing phases."]}}